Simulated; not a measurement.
{"formula": "LiFeVSe3", "space_group": "P2_1/m", "property": "magnetic ground state among collinear orders", "method": {"name": "r²SCAN", "program": "dft", "known_error": "On metals of V to Ni other than oxides and halides in our tests, it told rightly whether a magnet has a net moment or is an antiferromagnet in 82 of 96, made strong magnets' net moments 14% too large on average, and gave moments to 13 of 22 that have no magnetic order. Its competing phases and elements may have used any of our builds. Put on one zero, their energies agreed within 0.13 meV per atom in nine of ten, but about one magnetic run in fifty ended in another state."}, "notes": ["The moments are spins alone, and a site's is that within a sphere whose radius is about 0.4 of its atom's shortest bond.", "A label such as Se1 counts that element's sites, in the structure's order.", "Plain r²SCAN's moments in the antiferromagnetic metals that we tested were about right where the measured ones are large, but 1 to 2 μB too high where those are about 2 μB or less. Plain r²SCAN also gives moments, small or large, to many metals that have no magnetic order."], "caution": "Some of these results are doubtful; see the notes after them.", "structure": {"cell": {"a": 7.378, "b": 3.6, "c": 9.057, "beta": 105.68}, "sites": [["Li", "2e", 0.262, 0.25, 0.245], ["Fe", "2e", 0.4171, 0.25, 0.9037], ["V", "2e", 0.8174, 0.25, 0.3331], ["Se", "2e", 0.4187, 0.25, 0.6445], ["Se", "2e", 0.7718, 0.25, 0.0345], ["Se", "2e", 0.926, 0.25, 0.6334]], "relaxed_in": "r²SCAN", "starting_structure": "a calculated one from the Open Quantum Materials Database"}, "values": {"magnetic_order": "antiferromagnetic", "kind_of_order_is_decided_in_this_method": false, "net_moment_μB_per_formula_unit": 0.0, "site_moments_μB": {"Fe": [3.13, -3.13], "V": [1.73, -1.73], "Se1": [0.11, -0.11], "Se2": [0.12, -0.12], "Se3": [0.09, -0.09]}, "list_of_orders": [{"order": "the ground state's order (spins opposed in none of the Fe–Fe pairs at 2.57 Å, all of the Fe–V pairs at 2.96 Å, none of the V–V pairs at 3.90 Å and all at 6.49 Å)", "energy_meV_per_magnetic_atom": -1.0}, {"order": "Fe opposed to V (spins opposed in none of the Fe–Fe pairs at 2.57 Å, all of the Fe–V pairs at 2.96 Å, none of the V–V pairs at 3.90 Å and none at 6.49 Å)", "energy_meV_per_magnetic_atom": 0}, {"order": "spins opposed in none of the Fe–Fe pairs at 2.57 Å, all of the Fe–V pairs at 2.96 Å, all of the V–V pairs at 3.90 Å and all at 6.49 Å", "energy_meV_per_magnetic_atom": 9.8}, {"order": "spins opposed in all of the Fe–Fe pairs at 2.57 Å, all of the Fe–V pairs at 2.96 Å, none of the V–V pairs at 3.90 Å and all at 6.49 Å", "energy_meV_per_magnetic_atom": 92}]}, "ground_state": {"method": "r²SCAN", "program": "dft", "energy_above_hull_meV_per_atom": 48}, "notes_on_the_results": {"notes": ["By their coarse meshes of k-points, the list's energies can be several meV off.", "The magnetic order is undecided, since the lowest states are too close to rank with confidence. One of them has a net moment of 1.8 μB per formula unit, and the values are for another. Spins are parallel out to 2.57 Å, and opposed in all of the Fe–V pairs at 2.97 Å and in none of the Fe–Fe pairs at 3.60 Å.", "This is the lowest state found from 27 collinear starts. The list's distances and energies, per Fe or V atom, are from rougher runs with fewer k-points, on the structure relaxed from parallel spins. With the two compared states relaxed and with the full k-points, this state lies 1.9 meV per Fe or V atom below the state that parallel spins led to. Some spins of a parallel start turned over by themselves, so there is no relaxed parallel state to compare with. The list leaves out further states, from +11.6 up.", "The ground state's bands, in r²SCAN, touch or overlap only slightly, and that functional can close a real gap."]}}